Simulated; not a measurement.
{"formula": "Li7Fe5O12", "space_group": "C2", "property": "relaxed structure and formation energy", "method": {"name": "r²SCAN+U (U = 2.5 eV on Fe)", "program": "dft", "known_error": "On oxides and halides with a U in our tests, it missed measured formation enthalpies by 0.03 eV per atom and volumes by 1% on average. Its competing phases and elements may have used any of our builds. Put on one zero, their energies agreed within 0.13 meV per atom in nine of ten, but about one magnetic run in fifty ended in another state."}, "notes": ["A learned potential took the relaxation's first steps, and DFT finished it. No distortion of lower symmetry was looked for, except any that an order of spins or orbitals brings, so the crystal may be unstable against one.", "The hull is built from a list of measured and predicted phases of these elements, in the same method. Most of those were relaxed by a learned potential and then loosely by DFT, which in a few left the potential's cell as it was.", "The energies of the metals with a U, and of O₂, F₂ and Cl₂, each have a shift that is fitted to measured formation enthalpies.", "A label such as Li1 counts that element's sites, in the structure's order.", "The formation energy is relative to bcc Li, Fe's fitted energy and O₂'s fitted energy.", "The relaxed crystal is itself among the listed phases, one from the Materials Project.", "Its gap is called direct or indirect in the zone of the magnetic cell, which is twice as large as the crystal's primitive cell and folds its bands.", "In our tests on oxides, the gap in r²SCAN with a U missed measured ones by 0.5 eV on average, and was about as often too wide as too narrow.", "r²SCAN+U can choose the wrong magnetic order, or give one to a crystal that really has none."], "caution": "Some of these results are doubtful; see the notes after them.", "values": {"formation_energy_eV_per_atom": -1.889, "energy_above_hull_meV_per_atom": 16, "band_gap_eV": 0.84, "gap_is_direct": false, "least_direct_gap_eV": 0.85, "density_g_per_cm3": 4.15, "volume_Å3_per_atom": 8.67, "magnetic_order": "antiferromagnetic", "kind_of_order_is_decided_in_this_method": false, "net_moment_μB_per_formula_unit": 0.0, "dimensions_of_bonding": 3, "is_polar": true, "nearest_neighbours_Å": {"Fe–O": 1.87, "Li–O": 1.95}, "neighbours": {"Li1, Li2 and Li5": "6 O at 2.01 to 2.28 Å [LiO₆ octahedron, uneven bonds, angles 79 to 99°]", "Li3 and Li4": "6 O at 1.95 to 2.41 Å [LiO₆ octahedron, uneven bonds, angles 83 to 96°]", "Fe1": "6 O (2 at 1.87, 2 at 1.91 and 2 at 1.92 Å) [FeO₆ octahedron, angles 85 to 92°]", "Fe2, Fe3 and Fe4": "6 O at 1.97 to 2.06 Å [FeO₆ octahedron, angles 80 to 97°]", "O1, O4 and O5": "3 Fe at 1.99 to 2.06 Å and 3 Li at 2.02 to 2.28 Å", "O2": "2 Fe at 1.92 and 1.97 Å and 4 Li at 1.95 to 2.24 Å", "O3": "2 Fe at 1.91 and 2.03 Å and 4 Li at 2.02 to 2.12 Å", "O6": "2 Fe at 1.87 and 2.01 Å and 4 Li (3 at 2.01 to 2.04 and 1 at 2.41 Å)"}, "shortest_distances_of_other_pairs_Å": {"Li–Li": 2.8, "Li–Fe": 2.81, "Fe–Fe": 2.91}, "lowest_mixture_of_other_formulas": [{"formula": "Li2FeO3", "space_group": "P-1", "share_of_atoms": 0.5, "formation_energy_eV_per_atom": -1.86, "structure_is_from": "the Materials Project"}, {"formula": "LiFeO2", "space_group": "I4_1/amd", "share_of_atoms": 0.5, "formation_energy_eV_per_atom": -1.949, "structure_is_from": "the Materials Project"}], "energy_above_that_mixture_meV_per_atom": 16}, "structure": {"cell": {"a": 5.165, "b": 8.584, "c": 9.481, "beta": 98.09}, "sites": [["Li", "2a", 0, 0, 0], ["Li", "2a", 0, 0.3263, 0], ["Li", "2b", 0, 0.4939, 0.5], ["Li", "4c", 0.2405, 0.6594, 0.7512], ["Li", "4c", 0.2408, 0.8339, 0.2411], ["Fe", "2a", 0, 0.6708, 0], ["Fe", "2b", 0, 0.1661, 0.5], ["Fe", "2b", 0, 0.822, 0.5], ["Fe", "4c", 0.2449, 0.4923, 0.2441], ["O", "4c", 0.0961, 0.9946, 0.3685], ["O", "4c", 0.098, 0.5113, 0.8764], ["O", "4c", 0.121, 0.8262, 0.8806], ["O", "4c", 0.1414, 0.3273, 0.3776], ["O", "4c", 0.1443, 0.6601, 0.3817], ["O", "4c", 0.1716, 0.1619, 0.8881]], "relaxed_in": "r²SCAN+U (U = 2.5 eV on Fe)", "before_relaxation": {"source": "a calculated one from the Materials Project", "space_group": "C2", "cell": {"a": 5.123, "b": 8.567, "c": 9.458, "beta": 98.52}, "sites": [["Li", "2a", 0, 0, 0], ["Li", "2a", 0, 0.3269, 0], ["Li", "2b", 0, 0.4949, 0.5], ["Li", "4c", 0.2404, 0.6582, 0.7519], ["Li", "4c", 0.2445, 0.8339, 0.2428], ["Fe", "2a", 0, 0.6688, 0], ["Fe", "2b", 0, 0.1643, 0.5], ["Fe", "2b", 0, 0.8215, 0.5], ["Fe", "4c", 0.248, 0.4887, 0.2409], ["O", "4c", 0.1002, 0.9942, 0.3703], ["O", "4c", 0.101, 0.5094, 0.8763], ["O", "4c", 0.1249, 0.8284, 0.8795], ["O", "4c", 0.1393, 0.327, 0.3761], ["O", "4c", 0.1423, 0.6594, 0.3795], ["O", "4c", 0.1692, 0.1606, 0.8871]]}}, "notes_on_the_results": {"notes": ["Through their 6 O, Li1 and Li2 each share edges with 7 Li and 5 Fe, and corners with 4 Li (Li–O–Li 167 to 177°) and 2 Fe. Through its 6 O, Li3 shares edges with 4 Li and 8 Fe, and corners with 4 Li (Li–O–Li 172 to 176°) and 2 Fe. Through their 6 O, Li4 and Li5 each share edges with 6 Li and 6 Fe, and corners with 3 Li (Li–O–Li 167 to 177°) and 3 Fe. Through its 6 O, Fe1 shares edges with 10 Li and 2 Fe, and corners with 4 Li and 2 Fe (Fe–O–Fe 179°). Through their 6 O, Fe2 and Fe3 each share edges with 7 Li and 5 Fe, and corners with 4 Li and 2 Fe (Fe–O–Fe 172 to 174°). Through its 6 O, Fe4 shares edges with 9 Li and 3 Fe, and corners with 3 Li and 3 Fe (Fe–O–Fe 172 to 179°).", "Another structure of this formula, one built by analogy with a form of Li₇Mn₅O₁₂, in space group C2 too, lies 1 meV per atom above the crystal, which counts as a tie, and its volume is about 3% larger.", "The magnetic order is undecided, since the lowest states are too close to rank with confidence.", "Occupations of the d shells' natural orbitals, out of 1 for each spin, with U = 2.5 eV on Fe: Fe1, majority 1.00 × 3, 0.78, 0.73 and minority 0.41, 0.38, 0.19, 0.18 × 2; Fe2, majority 1.00 × 3, 0.99 × 2 and minority 0.28, 0.27, 0.10, 0.09 × 2; Fe3, majority 1.00 × 3, 0.99 × 2 and minority 0.28, 0.27, 0.10 × 2, 0.09; Fe4, majority 1.00 × 3, 0.99, 0.96 and minority 0.29, 0.26, 0.11, 0.10, 0.09."]}, "run_times": {"relaxation_and_ground_state": ["The learned potential PET-OMat, first guess at the structure, which DFT may not use (24 atoms): 11 s on 4 vCPUs (AMD EPYC).", "r²SCAN+U single point, 7 runs (24 atoms, spin-polarised): from 40 s to 58 s (both of those: 42 k-points) on 4 vCPUs (Intel Xeon), summing to 5.5 min.", "r²SCAN+U single point, 24 runs (spin-polarised): from 9 s (24 atoms, 108 k-points, light settings) to 99 s (48 atoms, 96 k-points) on 16 vCPUs, summing to 13 min.", "r²SCAN+U search for the lowest filling of the orbitals (24 atoms, 12 k-points, spin-polarised, light settings): 3.2 min on 4 vCPUs (Intel Xeon).", "r²SCAN+U relaxation, 4 runs (spin-polarised): from 37 s (48 atoms, 54 k-points, 8 steps) to 3.1 min (48 atoms, 54 k-points, 9 steps) on 16 vCPUs, summing to 5.8 min.", "r²SCAN+U single point (24 atoms, 108 k-points, light settings): 2.2 min on 4 vCPUs (Intel Xeon).", "r²SCAN+U single point with band energies, 2 runs (48 atoms, 96 k-points, spin-polarised): 2.5 min (bands at 52 k-points) and 2.9 min (bands at 130 k-points) on 16 vCPUs (Intel Xeon).", "Together these used 7.1 vCPU-hours."]}}